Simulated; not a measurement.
{"fragment": "SiF3I", "formula": "SiF3I", "face": "tetragonal MoSi₂(112)", "about": "Part of a network of reactions for the thermal atomic layer deposition of MoSi2 on itself. The slab was cut from the crystal at rev-vdW-DF2's lattice (a = 3.215, c = 7.867 Å), and is 8.3 Å thick, with its lowest 57% of atoms held and Si outermost. In rev-vdW-DF2 it had the lowest surface energy of 19 endings of 9 low-index faces that aren't polar, each in its smallest cell, at chemical potentials midway between those of the film's equilibria with its two neighbouring solids. In rev-vdW-DF2's tests of this slab with Cl, CO and an adatom, a finer k-mesh than the energies' moved an energy of adsorption by up to 0.02 eV (1.8%), a wider cell (where the site was the same) by 0.03 eV (2.3%), and more held layers by 0.09 eV (7.4%), where the percentages are of those energies' mean size. Its outer atoms shift off their symmetric places, in patterns that lie within 0.02 eV a cell of one another. The film is taken to be this form of the crystal, though it may grow in another, or be amorphous.", "method": "Plane-wave PAW DFT. rev-vdW-DF2 made the structures and vibrations, from starts that learned potentials proposed, and r²SCAN+rVV10, optB88-vdW and RPBE are single points on those structures. optB88-vdW is close kin to rev-vdW-DF2, so their agreement shows little, and RPBE has no dispersion, so it binds large fragments too weakly. A star marks what is adsorbed. Each fragment is alone in its cell on a clean face, where a film that grows is crowded and rough. Energies are electronic, with no zero-point energy unless they say so. The slab is Mo24Si60, with its lowest 48 atoms held, in a cell of 1.24 nm² by 27.5 Å, with a dipole correction. Its k-mesh is 2×2 shifted for structures and 3×3 for energies, which are extrapolated from a Gaussian smearing of 0.2 eV. Each energy had a search for lower electronic states. rev-vdW-DF2's also tested for a magnet, and the other methods have spin only where it found one. Free molecules and solids were relaxed in rev-vdW-DF2 too, in cells and meshes of their own, and each method has one cutoff for them and the slab. Atoms count as bonded within 1.22 times the sum of their covalent radii plus 0.1 Å, and hollows of different stacking aren't told apart. Wavenumbers are with the slab held still, so by the reduced mass the stretch of a bond to one of its atoms is too low, by up to about half where that atom is much the lighter.", "search": "The learned potential PET-MAD relaxed 112 starts, which were made by bringing the free molecule down onto the face, so a form that lies behind a barrier isn't among them. It then tried 96 changes to the lowest. Another learned potential relaxed 144 more starts. DFT relaxed 5 of the proposed structures.", "known_errors": ["Against 9 binding energies of H, O and small molecules on Ru, Rh and Ir, derived from measurements, the mean absolute error was 0.33 eV (29% of the mean size) in rev-vdW-DF2, 0.49 (43%) in r²SCAN+rVV10, 0.33 (29%) in optB88-vdW and 0.29 (25%) in RPBE. In rev-vdW-DF2, all of them were too strong. RPBE's error is mostly that of NH₃ and two alkanes, which it binds too weakly or not at all. In rev-vdW-DF2, 7 differences between them of over 0.2 eV (0.61 on average) were 25% off, and 100% had the right sign. So rev-vdW-DF2 missed our pass mark (0.2 eV and 25%, with differences under 50% off and 85% right in sign). Trends between faces are barely tested. No measured case had a halogen, a precursor or a large ligand, or was on Mo or a compound.", "A random 75 early fragments were searched again, about three times as hard and from another seed. In rev-vdW-DF2 that found a state over 0.1 eV lower (3% of a mean formation energy) in 6 of them, by at most 0.8 eV. The larger ones among them had had about 50 to 65 starts on PET-MAD, where later ones have 112."], "adsorption_energy_eV": {"reaction": "SiF3I(g) → SiF3I*", "rev-vdW-DF2": -0.37, "r²SCAN+rVV10": -0.4, "optB88-vdW": -0.46, "RPBE": 0.15, "range": "0.61 eV, 177% of their mean size (0.09 eV without RPBE)", "signs": "differ, but only by RPBE's"}, "formation_energy_eV": {"reaction": "3 HF(g) + SiH4(g) + HI(g) → SiF3I* + 4 H2(g)", "rev-vdW-DF2": -4.8, "r²SCAN+rVV10": -5.13, "optB88-vdW": -5.06, "RPBE": -3.83, "range": "1.30 eV, 28% of their mean size (0.33 eV without RPBE)", "signs": "agree"}, "desorption": {"about": "Whole, by detailed balance with an ideal gas, assuming that every collision sticks with no barrier, on 15 sites a nm². It may react sooner. The adsorbate's atoms vibrate harmonically on a rigid slab, with imaginary modes and those under 50 cm⁻¹ raised to that, which understates the entropy of what is loosely bound.", "°C": [200, 300, 400], "rev-vdW-DF2_zero_point_change_on_adsorbing_eV": 0.02, "free_energy_of_adsorption_at_10_Pa_eV": {"rev-vdW-DF2": [0.85, 1.09, 1.33], "r²SCAN+rVV10": [0.82, 1.06, 1.3], "optB88-vdW": [0.76, 1.0, 1.24]}, "log10_rate_constant_per_s": {"rev-vdW-DF2": [12.8, 13.3, 13.6], "r²SCAN+rVV10": [12.5, 13.1, 13.4], "optB88-vdW": [11.9, 12.5, 12.9], "range": [0.9, 0.8, 0.7]}, "unbound_at_this_structure_or_too_weakly_bound_for_a_rate_in": ["RPBE"]}, "in_rev-vdW-DF2": {"bonded": "no bond to the slab", "bonds_to_the_slab_Å": "none, and the nearest contact is 3.49 Å", "own_bonds_Å": {"F1–Si2": 1.58, "Si2–F3": 1.58, "Si2–F4": 1.59, "Si2–I5": 2.41}, "bader_charge_e": -0.04, "bader_charges_e": {"F1": -0.84, "Si2": 3.0, "F3": -0.85, "F4": -0.85, "I5": -0.51}, "work_function_eV": {"clean": 4.58, "with_it": 4.67}, "largest_move_of_a_slab_atom_Å": 0.02, "wavenumbers_cm-1": "12 14 16 30 31 33 165 169 226 302 308 445 803 933 942", "structure_Å": "F1 0.00 0.00 5.28; Si2 -0.07 -0.16 3.70; F3 -1.58 -0.43 3.31; F4 0.36 1.23 3.06; I5 1.37 -1.94 2.95"}, "run_times": ["a search for a fragment's poses with the learned potential PET-MAD (89 atoms): 622 s on 16 vCPUs (AMD EPYC).", "relaxations with a learned potential, and not DFT (89 atoms): 12 s on one shared H100.", "rev-vdW-DF2 relaxation of a slab, 6 runs (84 to 89 atoms): 23 to 242 s each on 16 vCPUs (AMD EPYC, Intel Xeon).", "rev-vdW-DF2 single point on a slab, with a search for lower electronic states, 3 runs (84 to 89 atoms): 18 to 321 s each on 16 vCPUs (AMD EPYC, Intel Xeon).", "r²SCAN+rVV10 single point on a slab, with a search for lower electronic states, 2 runs (84 to 89 atoms): 123 to 136 s each on 16 vCPUs (AMD EPYC).", "optB88-vdW single point on a slab, with a search for lower electronic states, 2 runs (84 to 89 atoms): 34 to 198 s each on 16 vCPUs (AMD EPYC, Intel Xeon).", "RPBE single point on a slab, with a search for lower electronic states, 2 runs (84 to 89 atoms): 23 to 117 s each on 16 vCPUs (AMD EPYC, Intel Xeon).", "rev-vdW-DF2 force constants of an adsorbate by finite differences in the DFT code (89 atoms): 397 s on 16 vCPUs (AMD EPYC)."]}